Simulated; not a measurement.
{"formula": "CsTiP2O7", "space_group": "P2_1/c", "property": "relaxed structure and formation energy", "method": {"name": "r²SCAN+U (U = 1.4 eV on Ti)", "program": "dft", "known_error": "On oxides and halides with a U in our tests, it missed measured formation enthalpies by 0.03 eV per atom and volumes by 1% on average. Its competing phases and elements may have used any of our builds. Put on one zero, their energies agreed within 0.13 meV per atom in nine of ten, but about one magnetic run in fifty ended in another state."}, "notes": ["A learned potential took the relaxation's first steps, and DFT finished it. No distortion of lower symmetry was looked for, except any that an order of spins or orbitals brings, so the crystal may be unstable against one.", "The hull is built from a list of measured and predicted phases of these elements, in the same method. Most of those were relaxed by a learned potential and then loosely by DFT, which in a few left the potential's cell as it was.", "The energies of the metals with a U, and of O₂, F₂ and Cl₂, each have a shift that is fitted to measured formation enthalpies.", "A label such as P1 counts that element's sites, in the structure's order.", "The formation energy is relative to bcc Cs, Ti's fitted energy, black P (measured enthalpies usually start from red P or else from white P, which lies higher) and O₂'s fitted energy.", "Our list of phases has no other structure of this formula, so none was compared.", "In our tests on six oxides and oxyhalides of Ti or V with one d electron, the gap in r²SCAN with a U was 0.1 to 0.7 eV too narrow in three, but about 0.8 too wide in the three whose measured gaps are only 0.1 to 0.2 eV.", "r²SCAN+U can choose the wrong magnetic order, or give one to a crystal that really has none.", "A U can give moments to a compound with one d electron that really has none, as it does the metal SrVO₃, and VO₂, whose ions really pair."], "caution": "Some of these results are doubtful; see the notes after them.", "values": {"formation_energy_eV_per_atom": -2.774, "energy_above_hull_meV_per_atom": 0, "band_gap_eV": 1.91, "gap_is_direct": true, "least_direct_gap_eV": 1.91, "density_g_per_cm3": 3.63, "volume_Å3_per_atom": 14.74, "magnetic_order": "ferromagnetic", "kind_of_order_is_decided_in_this_method": false, "net_moment_μB_per_formula_unit": 1.0, "dimensions_of_bonding": 3, "is_polar": false, "nearest_neighbours_Å": {"P–O": 1.51, "Ti–O": 1.98, "Cs–O": 3.01}, "neighbours": {"Cs": "10 O at 3.01 to 3.48 Å [4 more O at 3.99 to 4.07 Å]", "Ti": "6 O at 1.98 to 2.12 Å [TiO₆ octahedron, angles 85 to 97°]", "P1 and P2": "4 O at 1.51 to 1.62 Å", "O1, O2 and O6": "1 P at 1.51 to 1.52 Å, 1 Ti at 2.06 to 2.12 Å (P–O–Ti 136 to 146°) and 2 Cs at 3.01 to 3.29 Å", "O3 and O5": "1 P at 1.51 to 1.52 Å, 1 Ti at 1.98 to 2.00 Å (P–O–Ti 163 to 166°) and 1 Cs at 3.30 to 3.48 Å", "O4": "2 P at 1.61 and 1.62 Å (127° apart) and 1 Cs at 3.33 Å", "O7": "1 P at 1.52 Å, 1 Ti at 2.07 Å (P–O–Ti 131°) and 1 Cs at 3.01 Å"}, "shortest_distances_of_other_pairs_Å": {"Cs–P": 3.67, "Cs–Ti": 3.98}, "lowest_mixture_of_other_formulas": [{"formula": "CsTi2(PO4)3", "space_group": "R-3c", "share_of_atoms": 0.545, "formation_energy_eV_per_atom": -2.84, "structure_is_by_analogy": true}, {"formula": "Cs2Ti2(PO4)3", "space_group": "P2_12_12_1", "share_of_atoms": 0.288, "formation_energy_eV_per_atom": -2.822, "structure_is_by_analogy": true}, {"formula": "CsPO3", "space_group": "P2_1/c", "share_of_atoms": 0.151, "formation_energy_eV_per_atom": -2.541, "structure_is_from": "the Materials Project"}, {"formula": "P", "share_of_atoms": 0.015}], "energy_above_that_mixture_meV_per_atom": -27}, "measured": ["Measured at 153 K: a = 7.725 Å, b = 10.224 Å, c = 8.343 Å and β = 104.79° (Huang and Ibers, Acta Crystallographica C, 2000; COD 2010988). The relaxed volume is 1.8% larger. In the measured cell, the relaxed fractional coordinates put every atom within 0.02 Å of its measured place.", "Measured: volume 14.48 Å³/atom (153 K, diffraction)."], "structure": {"cell": {"a": 7.774, "b": 10.297, "c": 8.375, "beta": 104.73}, "sites": [["Cs", "4e", 0.1976, 0.1982, 0.0455], ["Ti", "4e", 0.2393, 0.6016, 0.2586], ["P", "4e", 0.1316, 0.5955, 0.8311], ["P", "4e", 0.4267, 0.6293, 0.6822], ["O", "4e", 0.0057, 0.0016, 0.7654], ["O", "4e", 0.0912, 0.7337, 0.7685], ["O", "4e", 0.1573, 0.5852, 0.0157], ["O", "4e", 0.3194, 0.5539, 0.797], ["O", "4e", 0.3215, 0.6036, 0.5054], ["O", "4e", 0.3896, 0.0699, 0.7747], ["O", "4e", 0.4357, 0.7276, 0.2277]], "relaxed_in": "r²SCAN+U (U = 1.4 eV on Ti)", "before_relaxation": {"source": "a measured one from the Crystallography Open Database", "space_group": "P2_1/c", "cell": {"a": 7.725, "b": 10.224, "c": 8.343, "beta": 104.79}, "sites": [["Cs", "4e", 0.197, 0.1992, 0.0446], ["Ti", "4e", 0.2389, 0.6015, 0.2588], ["P", "4e", 0.132, 0.5947, 0.8312], ["P", "4e", 0.4272, 0.6293, 0.6825], ["O", "4e", 0.0063, 0.0001, 0.7667], ["O", "4e", 0.0908, 0.7336, 0.7678], ["O", "4e", 0.1571, 0.5846, 0.0153], ["O", "4e", 0.3206, 0.5527, 0.7972], ["O", "4e", 0.3213, 0.6038, 0.5055], ["O", "4e", 0.3875, 0.07, 0.7747], ["O", "4e", 0.4368, 0.727, 0.2293]]}}, "notes_on_the_results": {"notes": ["Another state ties with parallel spins, which are shown by convention.", "The lowest orders that were compared lie within 1 meV per magnetic atom of each other, so in this method the crystal would order only below about 10 K, if at all, unless other pairs of spins couple more strongly.", "Through its 6 O, Ti shares corners with 6 P. Through its 4 O, each P shares corners with 3 Ti and 1 P (P–O–P 127°). That count leaves out Cs.", "The relaxed crystal is itself among the listed phases, one from the Materials Project, and the Materials Project or the COD lists a sample in its space group.", "The magnetic order is undecided, since the lowest states are too close to rank with confidence.", "The gap depends on the order: in r²SCAN+U and on the same k-points, another state, with opposed spins and no net moment, has a gap that is 0.09 eV wider.", "Occupations of the d shells' natural orbitals, out of 1 for each spin, with U = 1.4 eV on Ti: Ti, majority 0.99, 0.21, 0.17, 0.11, 0.10 and minority 0.19, 0.17, 0.09 × 2, 0.06.", "The electrons with a U may settle in several states, and this is the lowest that a search found in this cell.", "The band gap is direct, at the zone-boundary point k = (0.5, 0, 0). Both edges of the gap belong to the majority spin. Here k is in the reciprocal axes of the conventional cell."]}, "run_times": {"relaxation_and_ground_state": ["The learned potential PET-MAD, first guess at the structure, which DFT may not use (44 atoms): 25 s on 4 vCPUs (AMD EPYC).", "r²SCAN+U single point, 25 runs (spin-polarised): from 14 s (44 atoms, 8 k-points, light settings) to 4.4 min (44 atoms, 72 k-points) on 16 vCPUs, summing to 19 min.", "r²SCAN+U single point (44 atoms, 16 k-points, light settings): 24 s on 4 vCPUs (AMD EPYC).", "r²SCAN+U search for the lowest filling of the orbitals, 2 runs (44 atoms, 4 k-points, spin-polarised, light settings): 56 s to 13 min each on 4 vCPUs (AMD EPYC).", "r²SCAN+U relaxation (44 atoms, 16 k-points, spin-polarised, 8 steps): 1.7 min on 16 vCPUs (Intel Xeon).", "r²SCAN+U single point with band energies, 3 runs (44 atoms, 72 k-points, spin-polarised): from 46 s (bands at 9 k-points) to 1.8 min (bands at 68 k-points) on 16 vCPUs (AMD EPYC), summing to 3.5 min.", "Together these used 7.5 vCPU-hours."]}}